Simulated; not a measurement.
{"film": "Ni", "face": "Ni(111)", "precursor": "Ni(CH2CHCH2)2", "co_reactants": ["CH3OH"], "about": "A calculated cycle of thermal atomic layer deposition (ALD), in growth on one face of the film itself, so it says nothing of nucleation on another material. Its values are calculated, and use a measurement only where they say so. The precursor and the process may never have been tried, and volatility wasn't calculated. * marks an adsorbed species, (g) a gas and (s) a solid. Formulas show which atoms are joined, and no multiple bonds.", "caveat": "In rev-vdW-DF2's tests of this slab with Cl, CO and an adatom, a finer k-mesh than the energies' moved an energy of adsorption by up to 0.01 eV (0.8%), a wider cell (where the site was the same) by 0.007 eV (0.4%), and more held layers by 0.01 eV (0.6%), where the percentages are of those energies' mean size. r²SCAN+rVV10 makes the clean slab a stronger magnet than rev-vdW-DF2 does (0.81 μB an atom against 0.65), and can stand apart on it: counted from CH₄ and H₂, it puts a C atom 0.48 eV higher, against at most 0.13 on the pure metals without spin.", "series": ["Thermal ALD on Ni(111) with CH3OH, in which the metal's precursor changes", "Thermal ALD on Ni(111) from Ni(CH2CHCH2)2, in which the co-reactant changes", "Thermal ALD from Ni(CH2CHCH2)2 and CH3OH, in which the film or its face changes"], "conditions": "Ni(CH2CHCH2)2 at 10 Pa for 2 s, then CH3OH at 100 Pa for 10 s, each followed by 5 s in vacuum.", "method": {"slab": "The slab was cut from the crystal at rev-vdW-DF2's lattice (a = 3.497 Å), and is 6.1 Å thick, with its lowest 50% of atoms held. It's a magnet in rev-vdW-DF2, with up to 0.7 μB on an atom, and the learned potentials that proposed its structures take no spin.", "dft": "Plane-wave PAW DFT in our DFT code. Each adsorbed fragment and each step was calculated alone on a slab about 11 to 14 Å wide. Learned potentials proposed poses and paths, and rev-vdW-DF2 gave the structures and the adsorbates' harmonic vibrations. r²SCAN+rVV10, optB88-vdW and RPBE are single points on those. optB88-vdW is close kin to rev-vdW-DF2, so their agreement shows little. RPBE has no dispersion, and can leave a molecule unbound on those structures, which acts as a false barrier to its landing, so its kinetics means little for bulky precursors.", "network": "The steps were listed by rule: the loss of each ligand, the scissions of small fragments, chosen transfers of H and of ligands, and the ways to volatile products. A step outside that list may be faster. A metal complex or silane that any of our cycles doses is taken only in the pose in which it lands, even where a step makes it on the face. Some have a form that is lower by 0.2 to about 2 eV, so such a step can be far too slow. A larger ligand breaks down only by the one or two routes that a rough search with the learned potential PET-MAD found easiest, and takes H in one order. That choice matters: for one Ru precursor, adding other cycles' carbon fragments cut the growth 7 to 600 times, and the precursor's own deposition thousands of times.", "rates": "Harmonic transition-state theory, on the adsorbates' own modes less a saddle's lowest, with those under 50 cm⁻¹ raised to that, and ideal gases with their full entropy. There's no tunnelling, and equivalent paths count once. Diffusion and a molecule's landing in its adsorbed state are assumed to have no barrier. An atom joins or leaves a solid, with no barrier, as a bare adatom. On a flat face a lone one usually lies well above the solid, so the last ligand may leave more easily at a real step or island. A metal atom can also do so with one of the face's O, as at a kink, and in a further run with one halogen. Either can give etching, which may or may not be real. Where DFT's layers of a compound film's own elements, or of Al or Zn, gather into islands, atoms also pass straight between those and the solids, which can speed etching as well as growth, though a step's values are a lone adatom's. Other atoms first have to leave theirs.", "simulation": "Our own mean-field rate equations, with 15 sites a nm² and nothing fitted to measurements, ran from the clean face for up to 100 cycles. Residues can go on building up for thousands, so even a growth that isn't marked as still changing may later fall, or stop. By-products never return, one with a metal, Si or B but no C or H leaves no faster than its vapour pressure in that functional allows (where it isn't also a reactant, and the calculated solids and 100 Pa of O2 can make it up; RPBE's is often many powers of ten above the others', and can give false etching), and the face keeps its structure. In a cycle, residues stay on top and block the face, and a solid that their chemical potentials favour is only noted. The precursor was also run by itself, on the steps that all its cycles on this face share, and once more with its metal's carbides, nitrides, oxides and phosphides free to grow and one atomic layer of the film within reach. Any carbon of its own can also become graphite, with no barrier, in a third such run, and in no other. In those three its own O, and its N except on a nitride, are crowded as its other fragments are. No other solid has a surface of its own, so the model can miss the growth of an oxide that ends a real window. The cycles ended sooner only where they repeated exactly, or were very slow to integrate. Any others are marked as still changing if their deposit varied by over 5% plus 0.005 atoms a nm² in the last 30, unless they swing. A swing's mean can depend on the time steps. Bare foreign adatoms that are under 1e-20 a site name no solid, unless the face also holds islands of them, or bare carbon chains.", "crowding": "A fragment's binding weakens as in DFT's layers of it, or of one with the same two or more atoms other than H, and steeply beyond the densest, which a small cell can make too sharp for a large ligand. Any other, and NH3, is raised by the layer's spreading pressure times its van der Waals footprint, and if it's volatile by at most its binding. Any attraction in DFT's layers is left out, unless single atoms gather into islands. A gas with a calculated vapour pressure counts as volatile above 1e-4 Pa, a sharp switch that can itself start or stop the growth. Only this cycle's own layers lend their curves, so another cycle on this face may crowd the same fragment differently. A molecule that may lie on top of the layer takes almost no room, so one that evaporates slowly can pile up past a layer. A metal complex's saddle is raised as its reactants are, and any other by the mean of its two sides. There are no hydrogen bonds between unlike species, so NH3 and H2O are hindered too much. In 5678 of our rev-vdW-DF2 calculations of a fragment or a saddle in a layer of another, made after this rule was chosen, the mean rise was 0.52 eV, and 0.80 eV by this rule, whose mean error was 0.50 eV (77% of the rises' mean size). 40% of those layers were of O, CO, Cl or F, and 75% on pure metals. A full layer can jam, since a step's products need their whole size in it, which can give a false lack of growth. Growth can be very sensitive to those sizes: making one residue 7% smaller cut one cycle's a hundredfold, and giving fragments that differ only in H their own sizes, in place of one, moved some onsets by over 200 K, in several functionals alike. The model also assumes that H crowds only H, that bare metal atoms crowd only each other, that a co-reactant's own O, N, halogen, Si, B, Al or Zn species crowd only each other (but for O beside a halide or oxide precursor), and that all the rest crowd each other. In DFT's layers those groups do crowd each other. The assumption stands in for a real layer's defects and for reactions on top of it, so the groups' amounts can add up to more than a real face holds. One further run has a single group. Where a layer was calculated in two cells, and its lone fragment binds more strongly in the wider one than in the narrower, that gain is left out, as is any smaller repulsion."}, "checks_against_measurements": ["This model missed our pass mark against published processes (70% of each outcome right, and temperatures within 50 K, better than guessing their median and 75% in order). So did an earlier version, whose cases guided its changes. It ran at its own doses, on flat faces, and is fitted to no case, but wasn't built blind to any. Growth counted, self-limited or not, at any temperature that the paper tried, unless one foreign solid stayed favoured. The figures are rev-vdW-DF2's. Its new cases are too few for a pass. Of 6 processes that grew the metal, it grew it in 3, but all of those are just old cases with one more dose. In 6 that grew an oxide or a nitride, it grew no metal, but nothing else either. For 7 precursors, its temperatures of decomposition were a mean 219 K from the published ones (42% of the absolute temperature; +162 K with its sign), or 120 K (23%; +40 K) if their carbon can become graphite, against 85 K for guessing their median. Many of the published ones are only upper bounds, and one is disputed. On the old cases, which are no test of the changes, it grew the metal in 19 of the 24 that did (RPBE in 4, and rev-vdW-DF2 in 2 if every adsorbate crowds every other), and wrongly in 3 of the 11 that didn't. It was off by 78 K (16%; +58 K) in 18 lowest reported temperatures of growth, against 47 K for guessing, and by 267 K (50%; +255 K) in 8 of decomposition, or 126 K (24%; +37 K) with graphite, against 86 K. Temperatures outside 50 to 650 °C count as those ends, and without graphite 9 of the 15 precursors didn't decompose below 650 °C. Most of the processes that grew the metal burn the ligands of Ru, Rh or Ir, and none confirms the model's growth from a chloride, or of a silicide or an aluminide.", "The model also missed our pass mark on published processes for Co, Cu, Ni, Pt, W and four nitrides, with no silicide or aluminide among them. They were listed beforehand, but the model was then changed after runs on closely related cycles, and a few weren't calculated. In rev-vdW-DF2 it grew the metal in 13 of 15 that did (7 if every adsorbate crowds every other, and 4 in RPBE), though two of those were only a Cu precursor's own decomposition. The count stayed at 13 until more of nitrogen's steps were added, which made it 14, but that came after these results had been seen, so the gain is no test. It grew the metal in just 2 of 12 more that had been set aside as poorer tests. It grew a conducting nitride in 2 of 10 that did, and only from 450 °C. Of 28 that gave an oxide, another nitride or nothing, it wrongly grew the conductor in 11 (4 with that crowding), and nothing in 14. With O₂ or O₃ as the only co-reactant, all 12 processes of Co, Cu, Ni and W really gave oxides, but it gave the metal in 7. It was off by a mean 122 K (23% of the absolute temperature; +89 K with its sign) in 11 lowest reported temperatures of growth, most of all on the nitrides, against 79 K for guessing their median. In 11 temperatures of decomposition, many only bounds and none on Cu or Ni, it was off by 264 K (51%; +264 K), or 135 K (26%; +84 K) with graphite, against 66 K. Those figures count as 650 °C the 2 that didn't grow below that, and the 7 that didn't decompose (1 with graphite).", "Against the tabulated enthalpies of 26 whole reactions of 12 precursors (halides, carbonyls and RuO₄), for each molecule of precursor, the mean absolute error was 1.57 eV (47% of the mean size) in rev-vdW-DF2, 1.59 (47%) in r²SCAN+rVV10, 1.94 (57%) in optB88-vdW and 1.76 (52%) in RPBE. Every one was too far uphill in every method, so the methods' spread doesn't show this error. VASP repeated three of them in all but RPBE, and was a further 0.05 to 0.36 eV uphill (2% to 13% of the error). In rev-vdW-DF2, 93 differences between them of over 0.3 eV (5.1 on average) were 15% off, and 95% had the right sign. So rev-vdW-DF2 missed our pass mark (0.5 eV and 15%). For 3 that burn two precursors' ligands, the mean absolute error was 5.53 eV (8.9% of the mean size) in rev-vdW-DF2, 4.46 (7.1%) in r²SCAN+rVV10, 5.67 (9.1%) in optB88-vdW and 4.88 (7.8%) in RPBE. So rev-vdW-DF2 missed our pass mark (the same).", "Against 15 barriers of small molecules on Ru, Rh, Ir and NiAl, derived from measurements (three are those of functionals that match molecular beams, one of them RPBE), the mean absolute error was 0.41 eV (46% of the mean size) in rev-vdW-DF2, 0.50 (55%) in r²SCAN+rVV10, 0.35 (39%) in optB88-vdW and 0.16 (18%) in RPBE. On average rev-vdW-DF2 put the 7 from the gas 0.56 eV (77%) too low, the 5 splittings on the surface 0.29 eV (31%) too low and the 3 recombinations 0.28 eV (22%) too high. In rev-vdW-DF2, 29 differences between them of over 0.2 eV (0.87 on average) were 58% off, and 86% had the right sign. So rev-vdW-DF2 missed our pass mark (0.2 eV and 25%, with differences under 50% off and 85% right in sign). RPBE met it. Trends between faces are barely tested. No measured case had a halogen, a precursor or a large ligand, or was on Mo or a silicide.", "Against 9 binding energies of H, O and small molecules on Ru, Rh and Ir, derived from measurements, the mean absolute error was 0.33 eV (29% of the mean size) in rev-vdW-DF2, 0.49 (43%) in r²SCAN+rVV10, 0.33 (29%) in optB88-vdW and 0.29 (25%) in RPBE. In rev-vdW-DF2, all of them were too strong. RPBE's error is mostly that of NH₃ and two alkanes, which it binds too weakly or not at all. In rev-vdW-DF2, 7 differences between them of over 0.2 eV (0.61 on average) were 25% off, and 100% had the right sign. So rev-vdW-DF2 missed our pass mark (0.2 eV and 25%, with differences under 50% off and 85% right in sign). Trends between faces are barely tested. No measured case had a halogen, a precursor or a large ligand, or was on Mo or a compound."], "this_network": {"fragments": 43, "steps": {"with a saddle": 68}, "layers": 11}, "how_steps_are_given": "Each functional's list is the reaction energy and the barrier (electronic, in eV), and log10 of the rate constant per second at 200, 300 and 400 °C. All are for the bare face, and count from reactants that lie apart, so crowding changes them. A rate is the constant times each reactant's coverage, and a landing's is for one site at its dose's pressure. The bonds and the prefactor are rev-vdW-DF2's, and the prefactor goes with the electronic barrier at 300 °C. The lists of fastest steps rank only scissions, chosen transfers and desorption, and not additions or most other reverse steps, which may be faster.", "cycle": {"simulation": "rev-vdW-DF2's at 225 °C", "outcome": "unlimited growth, with solid C favoured", "its last cycle's balance for each Ni atom, to two figures, without traces but with side reactions, which an endless supply of gas can make huge": "Ni(CH2CHCH2)2(g) → Ni(s) + 3 C2H2(g) + 2 H2(g)", "doubt": "For its gases to leave at 225 °C, the model's crowding has to weaken their binding: C2H2's by at least 1.0 eV. On a real face they may stay, or react in another way.", "route": "One closed route along that cycle's net flows, for one unit of Ni. Others run beside it, so its net reaction needn't be the balance. On balance this route takes up no CH3OH.", "net": {"reaction": "Ni(CH2CHCH2)2(g) → Ni(s) + 3 C2H2(g) + 2 H2(g)", "electronic energy, and free energy at 200, 300 and 400 °C with each gas at 1 bar, in eV": {"rev-vdW-DF2": [6.2, 2.86, 2.29, 1.71], "r²SCAN+rVV10": [6.66, 3.32, 2.75, 2.17], "optB88-vdW": [6.02, 2.68, 2.11, 1.53], "RPBE": [5.85, 2.51, 1.94, 1.36]}, "agreement": "The functionals agree on the sign at 300 °C, where they differ by up to 0.81 eV, or 36% of its mean size.", "by_other_methods": {"about": "Enthalpy at 298 K, partly from measurement. The gases and the solid's free atoms are in each method, in Gaussians, with rev-vdW-DF2's vibrations. The atoms condense by their elements' measured enthalpies of sublimation (CRC Handbook, 2000), and a compound forms from its elements in rev-vdW-DF2. It has no spin–orbit coupling, whose lowering of a heavy atom would put deposition further downhill. No rate or simulation uses it. Against the tabulated enthalpies of 12 reductions of gaseous halides and oxides by H₂, the mean absolute error was 0.46 eV (20% of the mean size) in ωB97M-V, 0.55 (23%) in ωB97M(2) and 0.35 (15%) in CCSD(T). So ωB97M-V missed our pass mark (0.5 eV and 15%). On the 26 reactions by which the slabs' methods were checked, the mean absolute error was 0.72 eV (21% of the mean size) in ωB97M-V, 0.85 (25%) in ωB97M(2) and 0.32 (9.4%) in CCSD(T). On the 3 that burn ligands, the mean absolute error was 1.68 eV (2.7% of the mean size) in ωB97M-V, 1.68 (2.7%) in ωB97M(2) and 0.32 (2.1%) in CCSD(T) (on the 1 that gave a value). No scored case had Rh or Ir. The double hybrid ωB97M(2) can break down on Ni and Co complexes: it gives 4.0 eV for Ni(CO)4 → Ni + 4 CO, over twice CCSD(T)'s 1.9. No scored case had Co.", "enthalpy_at_25_°C_eV": {"CCSD(T)": 5.37, "ωB97M-V": 4.76, "ωB97M(2)": 6.44}}}, "doses": [{"dose": "Ni(CH2CHCH2)2", "sum": "Ni(CH2CHCH2)2(g) → Ni(s) + 3 C2H2(g) + 2 H2(g)", "steps": [{"step": "Ni(CH2CHCH2)2(g) → Ni(CH2CHCH2)2*", "rev-vdW-DF2": [-2.07, 0.0, 3.8, 3.8, 3.8], "r²SCAN+rVV10": [-2.34, 0.0, 3.8, 3.8, 3.8], "optB88-vdW": [-1.94, 0.0, 3.8, 3.8, 3.8], "RPBE": [-0.03, 0.0, -0.3, -0.4, -0.4]}, {"step": "Ni(CH2CHCH2)2* → Ni(CH2CHCH2)(CH2CHCH)* + H*", "rev-vdW-DF2": [-0.48, 0.53, 8.9, 9.7, 10.3], "r²SCAN+rVV10": [-0.52, 0.54, 8.9, 9.7, 10.3], "optB88-vdW": [-0.47, 0.57, 8.6, 9.4, 10.0], "RPBE": [-0.61, 0.6, 8.2, 9.2, 9.8], "bonds_at_the_saddle": "C–H 1.74 Å", "log10_prefactor": 14.4}, {"step": "Ni(CH2CHCH2)(CH2CHCH)* → Ni(CH2CHCH2)* + CH2CHCH*", "rev-vdW-DF2": [0.31, 0.48, 7.5, 8.3, 8.9], "r²SCAN+rVV10": [0.43, 0.43, 8.3, 8.9, 9.4], "optB88-vdW": [0.3, 0.52, 7.1, 7.9, 8.6], "RPBE": [0.16, 0.76, 4.6, 5.9, 6.8], "bonds_at_the_saddle": "Ni–C 3.12 Å", "log10_prefactor": 12.5}, {"step": "Ni(CH2CHCH2)* → Ni* + CH2CHCH2*", "rev-vdW-DF2": [0.11, 0.42, 7.8, 8.5, 9.0], "r²SCAN+rVV10": [-0.05, 0.32, 8.9, 9.4, 9.8], "optB88-vdW": [0.26, 0.46, 7.4, 8.1, 8.7], "RPBE": [0.72, 0.9, 2.7, 4.3, 5.4], "bonds_at_the_saddle": "Ni–C 2.65 Å", "log10_prefactor": 12.2}, {"step": "CH2CHCH2* → CH2CHCH* + H*", "rev-vdW-DF2": [0.0, 0.55, 8.3, 9.1, 9.7], "r²SCAN+rVV10": [0.01, 0.59, 7.9, 8.8, 9.4], "optB88-vdW": [0.04, 0.6, 7.8, 8.7, 9.4], "RPBE": [0.07, 0.62, 7.5, 8.5, 9.2], "bonds_at_the_saddle": "C–H 1.75 Å", "log10_prefactor": 14.0}, {"step": "CH2CHCH* → CHCHCH* + H*", "times": "2", "rev-vdW-DF2": [-0.13, 0.45, 9.5, 10.1, 10.6], "r²SCAN+rVV10": [-0.06, 0.5, 8.9, 9.7, 10.3], "optB88-vdW": [-0.11, 0.49, 9.0, 9.8, 10.3], "RPBE": [-0.05, 0.51, 8.8, 9.6, 10.2], "bonds_at_the_saddle": "C–H 1.70 Å", "log10_prefactor": 14.1}, {"step": "CHCHCH* → C2H2* + CH*", "times": "2", "rev-vdW-DF2": [-0.28, 0.75, 5.2, 6.6, 7.6], "r²SCAN+rVV10": [-0.17, 0.81, 4.7, 6.1, 7.1], "optB88-vdW": [-0.23, 0.83, 4.5, 6.0, 7.0], "RPBE": [-0.25, 0.81, 4.7, 6.1, 7.2], "bonds_at_the_saddle": "C–C 1.98 Å", "log10_prefactor": 13.2}, {"step": "2 CH* → C2H2*", "rev-vdW-DF2": [-0.32, 0.75, 5.0, 6.5, 7.4], "r²SCAN+rVV10": [-0.52, 0.66, 6.0, 7.3, 8.1], "optB88-vdW": [-0.28, 0.78, 4.6, 6.1, 7.2], "RPBE": [-0.31, 0.78, 4.7, 6.2, 7.2], "bonds_at_the_saddle": "C–C 1.90 Å", "log10_prefactor": 13.0}, {"step": "C2H2* → C2H2(g)", "times": "3", "rev-vdW-DF2": [2.83, 2.83, -12.8, -7.6, -4.0], "r²SCAN+rVV10": [2.99, 2.99, -14.6, -9.1, -5.3], "optB88-vdW": [2.65, 2.65, -10.9, -6.1, -2.7], "RPBE": [1.99, 1.99, -3.9, -0.3, 2.2], "log10_prefactor": 17.2}, {"step": "2 H* → H2*, with no saddle by assumption", "times": "2", "note": "Many starts of H2* fell apart as they relaxed on the learned potential PET-MAD, so the simulation lets it split and rejoin with no saddle, beside any path that has one. DFT didn't test that.", "reaction_energy_eV": {"rev-vdW-DF2": 0.82, "r²SCAN+rVV10": 0.85, "optB88-vdW": 0.79, "RPBE": 0.76}}, {"step": "H2* → H2(g)", "times": "2", "rev-vdW-DF2": [0.26, 0.26, 11.8, 12.2, 12.4], "r²SCAN+rVV10": [0.35, 0.35, 10.9, 11.4, 11.7], "optB88-vdW": [0.2, 0.2, 12.5, 12.7, 12.9], "RPBE": [0.0, 0.0, 13.0, 13.1, 13.1], "log10_prefactor": 14.4}, {"step": "Ni* → Ni(s)", "reaction_energy_eV": {"rev-vdW-DF2": -1.17, "r²SCAN+rVV10": -1.26, "optB88-vdW": -1.11, "RPBE": -1.05}}]}]}, "competing_reactions": {"fastest_steps_of_each_reactant_and_ligand": {"Ni(CH2CHCH2)2*": [{"step": "Ni(CH2CHCH2)2* → Ni(CH2CHCH2)* + CH2CHCH2*", "note": "Its top is the highest of several saddles.", "rev-vdW-DF2": [-0.16, 0.36, 9.3, 10.0, 10.5], "r²SCAN+rVV10": [-0.11, 0.38, 9.1, 9.8, 10.3], "optB88-vdW": [-0.21, 0.27, 10.2, 10.7, 11.1], "RPBE": [-0.51, 0.33, 9.6, 10.3, 10.7], "bonds_at_the_saddle": "Ni–C 3.30 Å", "log10_prefactor": 13.1}, {"step": "Ni(CH2CHCH2)2* → Ni(CH2CHCH2)(CH2CHCH)* + H*", "values": "as above"}, {"step": "Ni(CH2CHCH2)2* + H* → Ni(CH2CHCH2)* + CH3CHCH2*", "note": "Its top is the highest of several saddles.", "rev-vdW-DF2": [0.09, 1.1, 1.6, 3.6, 5.1], "r²SCAN+rVV10": [0.2, 1.1, 1.6, 3.7, 5.2], "optB88-vdW": [-0.09, 1.1, 1.6, 3.7, 5.2], "RPBE": [-0.59, 1.1, 1.6, 3.7, 5.2], "bonds_at_the_saddle": "Ni–C 2.07 Å, C–H 1.51 Å", "log10_prefactor": 13.4}, {"step": "Ni(CH2CHCH2)2* → Ni(CH2CHCH2)2(g)", "rev-vdW-DF2": [2.07, 2.07, -4.6, -0.7, 2.0], "r²SCAN+rVV10": [2.34, 2.34, -7.5, -3.1, 0.0], "optB88-vdW": [1.94, 1.94, -3.2, 0.5, 3.0], "RPBE": [0.03, 0.03, 13.0, 13.1, 13.1], "log10_prefactor": 17.6}], "CH3OH*": [{"step": "CH3OH* → CH3OH(g)", "rev-vdW-DF2": [0.58, 0.58, 10.4, 11.3, 11.9], "r²SCAN+rVV10": [0.75, 0.75, 8.6, 9.8, 10.6], "optB88-vdW": [0.63, 0.63, 9.8, 10.8, 11.5], "RPBE": [0.0, 0.0, 13.0, 13.1, 13.1], "log10_prefactor": 16.4}, {"step": "CH3OH* → CH2OH* + H*", "rev-vdW-DF2": [0.05, 0.81, 5.7, 6.9, 7.7], "r²SCAN+rVV10": [0.02, 0.98, 3.8, 5.4, 6.5], "optB88-vdW": [0.19, 0.91, 4.6, 6.0, 7.0], "RPBE": [0.42, 0.93, 4.5, 5.9, 6.9], "bonds_at_the_saddle": "C–H 1.56 Å", "log10_prefactor": 14.0}, {"step": "CH3OH* → CH3O* + H*", "rev-vdW-DF2": [-0.59, 0.9, 5.5, 6.9, 7.8], "r²SCAN+rVV10": [-0.82, 0.88, 5.8, 7.1, 8.0], "optB88-vdW": [-0.56, 0.95, 5.0, 6.4, 7.4], "RPBE": [-0.31, 1.06, 3.8, 5.4, 6.6], "bonds_at_the_saddle": "O–H 1.31 Å", "log10_prefactor": 14.8}], "CH2CHCH2*": [{"step": "CH2CHCH2* → CH2CHCH* + H*", "values": "as above"}]}, "the_precursor_alone": {"about": "One dose and purge of the precursor on the clean face at 400 °C, in rev-vdW-DF2's simulation.", "gases_given_off_less_taken_up_per_nm2": {"C2H2(g)": 24, "H2(g)": 24, "Ni(CH2CHCH2)2(g)": -9.5}, "left_on_each_nm2": {"C2*": 4.7, "C*": 0.093}, "one_of_its_routes": "Ni(CH2CHCH2)2(g) → Ni(s) + 3 C2H2(g) + 2 H2(g)", "steps": [{"step": "Ni(CH2CHCH2)2(g) → Ni(CH2CHCH2)2*", "values": "as above"}, {"step": "Ni(CH2CHCH2)2* → Ni(CH2CHCH2)(CH2CHCH)* + H*", "values": "as above"}, {"step": "Ni(CH2CHCH2)(CH2CHCH)* → Ni(CH2CHCH2)* + CH2CHCH*", "values": "as above"}, {"step": "Ni(CH2CHCH2)* → Ni* + CH2CHCH2*", "values": "as above"}, {"step": "CH2CHCH2* → CH2CHCH* + H*", "values": "as above"}, {"step": "CH2CHCH* → CHCHCH* + H*", "times": "2", "values": "as above"}, {"step": "CHCHCH* → C2H2* + CH*", "times": "2", "values": "as above"}, {"step": "2 CH* → C2H2*", "values": "as above"}, {"step": "C2H2* → C2H2(g)", "times": "3", "values": "as above"}, {"step": "2 H* → H2*, with no saddle by assumption", "times": "2", "values": "as above"}, {"step": "H2* → H2(g)", "times": "2", "values": "as above"}, {"step": "Ni* → Ni(s)", "values": "as above"}]}, "by_thermodynamics": {"about": "Each reactant's most favourable overall reaction by itself or with the film, whatever its rate, among the calculated solids and this network's gases, by rev-vdW-DF2's free energy at 300 °C.", "Ni(CH2CHCH2)2": {"reaction": "Ni(CH2CHCH2)2(g) → Ni(s) + 7/2 C(s) + 5/2 CH4(g)", "electronic energy, and free energy at 200, 300 and 400 °C with each gas at 1 bar, in eV": {"rev-vdW-DF2": [-3.86, -4.63, -4.77, -4.91], "r²SCAN+rVV10": [-4.01, -4.77, -4.92, -5.06], "optB88-vdW": [-3.89, -4.66, -4.8, -4.94], "RPBE": [-3.27, -4.04, -4.18, -4.32]}, "agreement": "The functionals agree on the sign at 300 °C, where they differ by up to 0.74 eV, or 16% of its mean size."}, "CH3OH": {"reaction": "CH3OH(g) → 1/4 CO2(g) + 3/4 CH4(g) + 1/2 H2O(g)", "electronic energy, and free energy at 200, 300 and 400 °C with each gas at 1 bar, in eV": {"rev-vdW-DF2": [-0.68, -0.99, -1.04, -1.09], "r²SCAN+rVV10": [-0.7, -1.01, -1.06, -1.11], "optB88-vdW": [-0.68, -0.99, -1.04, -1.1], "RPBE": [-0.78, -1.09, -1.15, -1.2]}, "agreement": "The functionals agree on the sign at 300 °C, where they differ by up to 0.11 eV, or 10% of its mean size."}}, "decomposition_in_the_gas": {"method": "Single points in Gaussian bases in our DFT code, on PBE0-D3(BJ) structures, for the single steps that a search with the learned potential OrbMol-v2 found likeliest. Saddles have transition-state theory's rates, and bonds that break without one a ceiling, from rejoining at every collision. The rates are for 10 Pa of the vapour in 100 Pa of N2, and are forward ones alone, so less is lost where the products rejoin. Surfaces, chains and routes of several steps aren't counted, and can be far faster. Against 5 measured rates of silanes' and aluminium alkyls' eliminations at high pressure, the rates were off by a mean factor of 18.1 in ωB97M-V, 19.8 in PBE0-D3(BJ) and 86.0 in r²SCAN-D4. As free-energy barriers, in ωB97M-V, 8 differences between them of over 0.2 eV (0.68 on average) were 29% off, and 100% had the right sign. So ωB97M-V missed our pass mark (tenfold, with differences under 50% off and 85% right in sign). No transition metal's rate was checked, nor the slowing at low pressure. These rates aren't in the simulation.", "Ni(CH2CHCH2)2": {"fastest_at_400_°C": "Ni(CH2CHCH2)2 → Ni + CH2CHCH2CH2CHCH2", "doubts": ["Some of these results are doubtful; see the notes after them."], "log10 of a ceiling on the calculated channels' forward rate per second at 200, 300 and 400 °C": {"ωB97M-V": [-9.1, -4.5, -1.2], "PBE0-D3(BJ)": [-11.0, -6.0, -2.5], "r²SCAN-D4": [-18.6, -11.8, -7.0], "ωB97M(2)": [-25.7, -17.7, -12.1], "CCSD(T)": [-18.4, -12.1, -7.7]}, "notes_on_the_results": {"doubts": ["The fastest channel, Ni(CH2CHCH2)2 → Ni + CH2CHCH2CH2CHCH2, needs a change of spin, so its real rate may be lower by many powers of ten.", "ωB97M-V's energy of Ni(CH2CHCH2)2 → Ni + CH2CHCH2CH2CHCH2 is 84 kJ/mol below CCSD(T)'s 334 (both electronic), so the main value is unsure.", "The energy of Ni(CH2CHCH2)2 → Ni + CH2CHCH2CH2CHCH2 by ωB97M(2) lies 66 kJ/mol outside the other functionals' 250 to 357 (all electronic). Either side may be wrong."]}}, "CH3OH": {"fastest_at_400_°C": "CH3OH → CH3 + OH", "log10 of a ceiling on the calculated channels' forward rate per second at 200, 300 and 400 °C": {"ωB97M-V": [-27.2, -20.1, -15.0], "PBE0-D3(BJ)": [-26.3, -19.3, -14.4], "r²SCAN-D4": [-24.5, -17.9, -13.2], "ωB97M(2)": [-27.5, -20.3, -15.2], "CCSD(T)": [-26.8, -19.7, -14.8]}}}}, "simulated_growth": {"about": "Simulated every 25 °C. Growth is the metal's atoms a nm² in the last cycle, and counts from 0.15. It's unlimited, as in chemical vapour deposition, if it's over 30 or if a dose of the precursor by itself still deposits over a quarter as much after 200 to 1,900 s of it, on the shared steps, which lack any traps or routes that this cycle's add. That deposit may then still be changing, by tenfold or more. What one reactant deposits otherwise is named at about that share, and etching is a net loss of the metal. Such rates assume an endless supply of gas. Self-limited growth needn't be saturated, since the cycle may clear the residues that stop a reactant by itself. A window is where growth is self-limited, the metal's share of the deposit is within 9 at.% of the film's, the precursor doesn't go on depositing with its residues, and no foreign solid is named. One is named only if it's favoured at the end of every dose (in unlimited growth, of the precursor's), among the elements and the incomplete set of compounds, nearly all binary, that were calculated. The face also has to hold over one atom a nm² of each of its foreign elements, even if only in whole ligands, so a solid may be favoured within a window too. Of several, the one that gains most for each of its atoms is named, though another may be more stable. All four functionals put every checked deposition from a halide, a carbonyl or RuO4 too far uphill, by about half of its enthalpy's mean size, so a lack of growth, or etching, may be false even where they agree.", "doubt": "With no Hubbard U, rev-vdW-DF2 forms NiO from its elements with a static energy of -1.50 eV, 40% less in size than r²SCAN+rVV10's -2.51, so it may miss an oxide. The precursor's carbon has no sink in the model's main runs, so any that stays shuts the face, and limits the growth by assumption. A lack of deposition by the precursor alone, or a window's upper end, is therefore no sign that it's stable. In the other limit, if its carbon can also become graphite with no barrier, which may be too easy, the precursor alone first goes on depositing at 150 °C in rev-vdW-DF2. Only bare C atoms and chains become graphite, so any other fragments can jam the face, and delay that by over 100 K.", "rev-vdW-DF2": {"outcomes": {"50 to 200 °C": "no growth of Ni, with solid C favoured", "225 to 400 °C": "unlimited growth, with solid C favoured", "425 to 475 °C": "unlimited growth, with solid C favoured; the precursor by itself deposits more if its residues can form Ni3C (which is unstable to its elements at 300 °C, and so stands for an impure film)", "500 to 650 °C": "unlimited growth, with solid C favoured"}, "°C": [100, 150, 200, 250, 300, 350, 400], "Ni in a cycle": [0, 0.017, 0.085, 0.33, 0.83, 3.0, 7.0], "Ni from the precursor alone, with no sink for its carbon": [0, 0.011, 0.11, 0.49, 1.3, 3.2, 7.0], "Ni from the precursor alone, if its residues can form solids, and its carbon graphite, with no barrier": [0, 0.76, 9.8, 160, 1800, 14000, 76000], "C left in broken ligands by its first dose": [10, 11, 9.6, 9.5, 9.5, 9.5, 9.5], "at_200_°C_where_the_cycles_give_no_growth": {"left_on_each_nm2": {"CHC*": 4.0, "C2*": 0.61, "C2H2*": 0.14}, "most_limiting_step": "C2H2* → C2H2(g), in the dose and purge of Ni(CH2CHCH2)2. Its barrier on the bare face is 2.83 eV. Made ten times faster both ways, it raises the growth a few cycles later from 0.085 to 0.36, the most of 10 tried that pile up no residue. Over the last 20 of 200 more cycles the mean growth is 0.36 with that haste, and 0.085 without."}}, "r²SCAN+rVV10": {"outcomes": {"50 to 300 °C": "no growth of Ni, with solid C favoured", "325 to 650 °C": "unlimited growth, with solid C favoured"}, "°C": [100, 150, 200, 250, 300, 350, 400], "Ni in a cycle": [0, 0, 0.0063, 0.024, 0.12, 1.1, 2.2], "Ni from the precursor alone, with no sink for its carbon": [0, 0, 0.0081, 0.043, 0.26, 1.2, 2.2], "Ni from the precursor alone, if its residues can form solids, and its carbon graphite, with no barrier": [0, 0.62, 8.5, 140, 1700, 13000, 74000], "C left in broken ligands by its first dose": [10, 11, 9.7, 9.5, 9.5, 9.5, 9.5], "at_300_°C_where_the_cycles_give_no_growth": {"left_on_each_nm2": {"C2*": 4.5, "CHC*": 0.25}, "most_limiting_step": "C2H2* → C2H2(g), in the dose and purge of Ni(CH2CHCH2)2. Its barrier on the bare face is 2.99 eV. Made ten times faster both ways, it raises the growth a few cycles later from 0.12 to 2.6, the most of 13 tried that pile up no residue. Over the last 20 of 200 more cycles the mean growth is 2.6 with that haste, and 0.12 without."}}, "optB88-vdW": {"outcomes": {"50 to 175 °C": "no growth of Ni, with solid C favoured", "200 to 650 °C": "unlimited growth, with solid C favoured"}, "°C": [100, 150, 200, 250, 300, 350, 400], "Ni in a cycle": [0.0084, 0.052, 0.17, 1.1, 11, 45, 75], "Ni from the precursor alone, with no sink for its carbon": [0, 0.051, 0.25, 2.0, 14, 46, 75], "Ni from the precursor alone, if its residues can form solids, and its carbon graphite, with no barrier": [0.0069, 0.29, 5.3, 67, 790, 6300, 36000], "C left in broken ligands by its first dose": [13, 11, 9.5, 9.5, 9.5, 9.5, 9.5], "at_175_°C_where_the_cycles_give_no_growth": {"left_on_each_nm2": {"CHC*": 4.2, "C2*": 0.32, "C2H2*": 0.24}, "most_limiting_step": "Ni(CH2CHCH2)2* → Ni(CH2CHCH2)(CH2CHCH)* + H*, in the dose and purge of Ni(CH2CHCH2)2. Its barrier on the bare face is 0.57 eV. Made ten times faster both ways, it raises the growth a few cycles later from 0.085 to 0.38, the most of 10 tried that pile up no residue. Over the last 20 of 200 more cycles the mean growth is 0.38 with that haste, and 0.085 without."}}, "RPBE": {"outcomes": {"50 to 100 °C": "no growth of Ni", "125 to 650 °C": "no growth of Ni, with solid C favoured"}, "°C": [100, 150, 200, 250, 300, 350, 400], "Ni in a cycle": [0, 0, 0, 0, 0.0069, 0.012, 0.02], "Ni from the precursor alone, with no sink for its carbon": [0, 0, 0, 0, 0.0069, 0.012, 0.02], "Ni from the precursor alone, if its residues can form solids, and its carbon graphite, with no barrier": [0, 0, 0.0061, 0.011, 0.019, 0.031, 0.047], "C left in broken ligands by its first dose": [0.0079, 0.019, 0.036, 0.067, 0.11, 0.18, 0.27], "at_400_°C_where_the_cycles_give_no_growth": {"left_on_each_nm2": {"C2*": 2.5, "C*": 0.073}, "most_limiting_step": "Ni(CH2CHCH2)2* → Ni(CH2CHCH2)* + CH2CHCH2*, in the dose and purge of Ni(CH2CHCH2)2. Its barrier on the bare face is 0.33 eV. Made ten times faster both ways, it raises the growth a few cycles later from 0.02 to 0.17, the most of 15 tried that pile up no residue. Over the last 20 of 200 more cycles the mean growth is 0.17 with that haste, and 0.02 without."}}, "rev-vdW-DF2, if every adsorbate crowds every other": {"50 to 175 °C": "no growth of Ni, with solid C favoured", "200 to 650 °C": "unlimited growth, with solid C favoured"}}, "one_simulated_cycle": {"about": "Cycle 67 of rev-vdW-DF2's simulation at 225 °C, on each nm². Only the largest amounts are given.", "doses": [{"dose": "Ni(CH2CHCH2)2", "gases_given_off_less_taken_up": {"C2H2(g)": 0.57, "Ni(CH2CHCH2)2(g)": -0.19, "H2(g)": 0.18}, "left_after_its_purge": {"CHC*": 3.7, "C2*": 0.91, "C2H2*": 0.1}}, {"dose": "CH3OH", "gases_given_off_less_taken_up": {"H2(g)": 0.2}, "left_after_its_purge": {"CHC*": 3.4, "C2*": 1.3, "C2H2*": 0.063}}]}, "simulated_window_up_to_400_°C": {"rev-vdW-DF2": "none", "r²SCAN+rVV10": "none", "optB88-vdW": "none", "RPBE": "none", "agreement": "No functional has one.", "rev-vdW-DF2, if every adsorbate crowds every other": "none"}}